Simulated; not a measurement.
{"formula": "Hf2FeGe2", "space_group": "C2/m", "property": "relaxed structure and formation energy", "method": {"name": "r²SCAN", "program": "dft", "known_error": "On magnetic metals in our tests, it missed measured formation enthalpies by 0.08 eV per atom and volumes by 2% on average. Its competing phases and elements may have used any of our builds. Put on one zero, their energies agreed within 0.13 meV per atom in nine of ten, but about one magnetic run in fifty ended in another state."}, "notes": ["A learned potential took the relaxation's first steps, and DFT finished it. No distortion of lower symmetry was looked for, except any that an order of spins or orbitals brings, so the crystal may be unstable against one.", "The values with spin–orbit coupling rest on a further run, with no atom moved and the spins started along c. All the others leave it out.", "The hull is built from a list of measured and predicted phases of these elements, in the same method. Most of those were relaxed by a learned potential and then loosely by DFT, which in a few left the potential's cell as it was.", "In our tests the cohesive energies of 22 transition metals missed by 0.4 eV per atom on average, and a compound carries its elements' errors in proportion.", "The states at the Fermi level are averaged over about 0.1 eV.", "A label such as Hf1 counts that element's sites, in the structure's order.", "The formation energy is relative to hcp Hf, ferromagnetic bcc Fe and diamond Ge.", "Our list of phases has no other structure of this formula, so none was compared.", "r²SCAN puts the magnetic metals Cr, Fe and Co too low in energy beside many of their compounds, so one that has been made can seem unstable, most of all where that element is among its competing phases. In our tests, the formation energies of CoSb, Co₂P, Zr₂Co, HfCo₂, FeGe, FeSi and Cr₃Si lay about 0.1 to 0.2 eV per atom above measured ones, but those of Pt's alloys with Cr or Fe (CrPt₃, FePt, FePt₃ and Fe₃Pt) lay about as far below.", "r²SCAN can give a metal moments that are too large, or that the real one lacks, and can choose the wrong order."], "caution": "Some of these results are doubtful; see the notes after them.", "values": {"formation_energy_eV_per_atom": -0.571, "energy_above_hull_meV_per_atom": 40, "cohesive_energy_eV_per_atom": 5.6, "band_gap_eV": 0.0, "states_at_fermi_level_per_eV_per_atom": 0.4, "unenhanced_sommerfeld_coefficient_mJ_per_K2_per_mol_of_atoms": 0.94, "density_g_per_cm3": 11.1, "volume_Å3_per_atom": 16.69, "magnetic_order": "antiferromagnetic", "kind_of_order_is_decided_in_this_method": true, "net_moment_μB_per_formula_unit": 0.0, "formation_energy_with_spin_orbit_eV_per_atom": -0.571, "band_gap_with_spin_orbit_eV": 0.0, "states_at_fermi_level_with_spin_orbit_per_eV_per_atom": 0.4, "dimensions_of_bonding": 3, "is_polar": false, "nearest_neighbours_Å": {"Fe–Ge": 2.32, "Hf–Ge": 2.72}, "neighbours": {"Hf1": "7 Ge at 2.72 to 3.16 Å, 4 Fe (2 at 2.78, 1 at 2.96 and 1 at 3.08 Å) and 5 Hf at 3.36 to 3.63 Å", "Hf2": "6 Ge at 2.75 to 2.95 Å, 2 Fe at 3.14 Å and 7 Hf at 3.31 to 3.63 Å", "Fe": "4 Ge (2 at 2.32, 1 at 2.42 and 1 at 2.43 Å), 6 Hf at 2.78 to 3.14 Å and 2 Fe at 3.05 Å", "Ge1": "3 Fe (2 at 2.32 and 1 at 2.43 Å), 1 Ge at 2.58 Å and 6 Hf at 2.75 to 3.16 Å", "Ge2": "1 Fe at 2.42 Å, 1 Ge at 2.56 Å and 7 Hf at 2.72 to 2.95 Å"}, "lowest_mixture_of_other_formulas": [{"formula": "HfFeGe", "space_group": "Pnma", "share_of_atoms": 0.6, "formation_energy_eV_per_atom": -0.557, "structure_is_from": "our own calculations"}, {"formula": "Hf5Ge4", "space_group": "Pnma", "share_of_atoms": 0.3, "formation_energy_eV_per_atom": -0.763, "structure_is_from": "the Materials Project"}, {"formula": "HfGe2", "space_group": "Cmcm", "share_of_atoms": 0.1, "formation_energy_eV_per_atom": -0.479, "structure_is_from": "the Materials Project"}], "energy_above_that_mixture_meV_per_atom": 40}, "structure": {"cell": {"a": 9.986, "b": 3.94, "c": 9.63, "beta": 118.23}, "sites": [["Hf", "4i", 0.0038, 0, 0.3275], ["Hf", "4i", 0.1878, 0, 0.1002], ["Fe", "4i", 0.2851, 0, 0.6338], ["Ge", "4i", 0.3537, 0, 0.4234], ["Ge", "4i", 0.4789, 0, 0.1214]], "relaxed_in": "r²SCAN", "before_relaxation": {"source": "a calculated one from the Alexandria database", "space_group": "C2/m", "cell": {"a": 9.934, "b": 3.984, "c": 9.572, "beta": 118.35}, "sites": [["Hf", "4i", 0.0046, 0, 0.3302], ["Hf", "4i", 0.1838, 0, 0.0994], ["Fe", "4i", 0.2785, 0, 0.6254], ["Ge", "4i", 0.3517, 0, 0.4218], ["Ge", "4i", 0.4808, 0, 0.1267]]}}, "notes_on_the_results": {"notes": ["The relaxed crystal is itself among the listed phases, one from Alexandria.", "In its magnetic order, a distortion shifts atoms by up to 0.03 Å, which is averaged out in the structure that is given."]}, "run_times": {"relaxation_and_ground_state": ["The learned potential PET-OMat, first guess at the structure, which DFT may not use (10 atoms): 12 s on 4 vCPUs (AMD EPYC).", "r²SCAN single point, 29 runs: from 18 s (10 atoms, 288 k-points, light settings) to 5.7 min (20 atoms, 150 k-points, spin-polarised, light settings) on 4 vCPUs, summing to 52 min.", "r²SCAN single point (40 atoms, 200 k-points, spin-polarised): 7 s on one H100 GPU.", "r²SCAN single point, 2 runs (20 atoms, 400 k-points, spin-polarised): 2.6 to 2.7 min each on 16 vCPUs (AMD EPYC).", "r²SCAN relaxation, 4 runs (spin-polarised): from 6 s (10 atoms, 288 k-points, 8 steps) to 7 s (40 atoms, 60 k-points, 6 steps) on one H100 GPU, summing to 25 s.", "r²SCAN single point with band energies (40 atoms, 200 k-points, bands at 110 k-points, spin-polarised): 8.1 min on 16 vCPUs (AMD EPYC).", "r²SCAN single point with density of states (40 atoms, 36 k-points, 288-point k-mesh for the density of states, spin-polarised): 8.1 min on 16 vCPUs (Intel Xeon).", "r²SCAN+SOC single point with density of states (40 atoms, 36 k-points, 288-point k-mesh for the density of states): 19 s on one H100 GPU.", "Together these used 9.2 vCPU-hours and 51 s of an H100."]}}